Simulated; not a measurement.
{"formula": "LaYAuZn", "space_group": "P4mm", "property": "orbital make-up of the electronic states", "method": {"name": "r²SCAN, with Löwdin's projections of the states", "program": "our DFT code", "known_error": "In our tests on 61 crystals, our DFT code and VASP agreed within 0.05 eV on a centre and 1 point on a share nine times in ten, but another choice of orbitals often changes a share by 10 to 60% of itself, and typically moves a centre by 0.1 eV, or by 0.3 for an early metal's d and 0.7 for a metal's p."}, "notes": ["Our DFT code projects the states on free atoms' orbitals, made orthogonal by Löwdin's method, and our own script averages over energy, so counts and shares are approximate.", "A shell's centre is the mean energy of the middle 80% of its filled states, over all its element's atoms, and its marks are the means around their 10% and 90% points. Its count includes its share of the bonds, so a formally empty shell has one too.", "In our tests against measurement (in arXiv:1505.05245 and arXiv:2007.11150), r²SCAN put the d states of Zn and Cd 1.6 to 3.2 eV too high.", "Energies are from the Fermi level, and states are counted down to −12 eV, or −17 for La 5d, Y 4d and Zn 3d. A shell may have gaps between its marks, so its centre is a mean and needn't be a level. Weight in a distant band can pull a mark far out, and the centre too.", "Densities of states are of both spins, and are converged to about 5%, except beside narrow peaks and in dips. Those at the Fermi level are averaged over about 0.1 eV, so beside a steep edge they take in its tail.", "The rest of the states lies in shells that aren't named, such as most elements' outer s, or in no orbital, as between the atoms. Most metals' empty p shells aren't projected on, so their neighbours' counts and shares take in part of that weight.", "The d shells of La and Y are wide enough to take in part of the neighbours' states, so their weight in the filled states and at the Fermi level can be too high.", "The f shell of La is empty in the free atom, so its count is mixed in from other states, and its weight in the filled states and at the Fermi level depends much on the projection.", "These states are calculated without spin–orbit coupling, which would split Au 5d."], "caution": "The crystal's structure or ground state is in some doubt; see the notes after the results.", "values": {"filled_shells": {"La 5d": {"electrons_per_atom": 2.5, "centre_eV": -1.8, "lower_mark_eV": -5.1, "upper_mark_eV": -0.3}, "La 4f": {"electrons_per_atom": 0.2, "centre_eV": -1.34, "lower_mark_eV": -4.8, "upper_mark_eV": -0.2}, "Y 4d": {"electrons_per_atom": 2.3, "centre_eV": -2.25, "lower_mark_eV": -5.4, "upper_mark_eV": -0.3}, "Au 5d": {"electrons_per_atom": 9.6, "centre_eV": -5.02, "lower_mark_eV": -5.5, "upper_mark_eV": -4.2}, "Zn 3d": {"electrons_per_atom": 9.9, "centre_eV": -7.23, "lower_mark_eV": -7.3, "upper_mark_eV": -7.1}}, "states_at_the_fermi_level_per_eV_per_atom": 0.59, "mean_states_per_eV_per_atom_in_ranges_from_the_fermi_level": {"−1.5 to 0 eV": 0.66, "−0.3 to 0 eV": 0.62, "0 to 0.3 eV": 0.93, "0 to 1.5 eV": 0.96}, "shares_at_the_fermi_level_percent": {"La 5d": 35, "Y 4d": 29, "La 4f": 5, "Au 5d": 3, "the rest": 28}, "states_at_the_fermi_level_per_eV_per_atom_of_its_element": {"La 5d": 0.84, "La 4f": 0.12, "Y 4d": 0.69, "Au 5d": 0.068, "Zn 3d": 0.01}}, "structure": {"cell": {"a": 3.657, "c": 7.373}, "sites": [["La", "1a", 0, 0, 0], ["Y", "1a", 0, 0, 0.4993], ["Au", "1b", 0.5, 0.5, 0.7152], ["Zn", "1b", 0.5, 0.5, 0.274]], "relaxed_in": "r²SCAN", "starting_structure": "a calculated one from the Alexandria database"}, "ground_state": {"method": "r²SCAN", "program": "our DFT code", "energy_above_hull_meV_per_atom": 29, "magnetic_order": "ferromagnetic", "kind_of_order_is_decided_in_this_method": false}, "notes_on_the_results": {"notes": ["Within 1.5 eV of the Fermi level the density of states, per eV and atom and averaged over about 0.1 eV, is highest (1.78) at the upper end of that range. Within 1.5 eV of the Fermi level it is lowest (0.46) at +0.95 eV.", "The remaining notes are on the crystal's structure and ground state.", "The magnetic order is undecided, since a rougher run with opposed spins, which are slight within the atomic spheres, ended near or below parallel spins and wasn't followed up. DFT often gives a metal weak moments that the real one lacks, so this one's may not be real."]}, "run_times": {"this_property": ["Our DFT code, r²SCAN single point with density of states (4 atoms, 500 k-points, 2,916-point k-mesh for the density of states, spin-polarised): 94 s on 4 vCPUs (AMD EPYC)."]}}